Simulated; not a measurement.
{"formula": "RhPt12Ga3", "space_group": "P4/mmm", "property": "plasma frequency and Fermi velocity", "method": {"name": "r²SCAN", "program": "The DFT code and BoltzTraP2 26.3.1", "known_error": "In our tests on 28 metals, its plasma frequencies missed the measured ones by 13% in the median and were mostly too high, most of all in the magnets Fe and FeSn, at 1.7 and 2.6 times the measured."}, "notes": ["BoltzTraP2 interpolated the bands from 1467 irreducible k-points. The sums over the Fermi surface are at 300 K, without spin–orbit coupling. The plasma frequency is Drude's, unscreened. All electrons are taken to have one mean free path λ, which isn't calculated. Correlations that make electrons heavier are left out.", "These are the figures of the magnetic order that is given, and can change much with that order.", "The remaining notes are on the crystal's structure and ground state.", "The magnetic orders were compared without spin–orbit coupling, which is strong on Rh, and can change which is lowest.", "r²SCAN can give a metal moments that are too large, or that the real one lacks, and can choose the wrong order."], "structure": {"cell": {"a": 3.919, "c": 15.587}, "sites": [["Rh", "1a", 0, 0, 0], ["Pt", "1c", 0.5, 0.5, 0], ["Pt", "1d", 0.5, 0.5, 0.5], ["Pt", "2h", 0.5, 0.5, 0.2499], ["Pt", "4i", 0, 0.5, 0.1257], ["Pt", "4i", 0, 0.5, 0.3748], ["Ga", "1b", 0, 0, 0.5], ["Ga", "2g", 0, 0, 0.2519]], "relaxed_in": "r²SCAN", "starting_structure": "a calculated one from the Alexandria database"}, "values": {"plasma_frequency_eV": 3.55, "rms_fermi_velocity_1e5_m_per_s": 2.96, "resistivity_times_mean_free_path_1e-16_ohm_m2": 12.9, "lowest_plasma_frequency_eV": 3.0, "highest_plasma_frequency_eV": 3.79, "resistivity_times_mean_free_path_along_best_axis_1e-16_ohm_m2": 11.5, "resistivity_times_mean_free_path_along_worst_axis_1e-16_ohm_m2": 17.3, "spin_polarisation_of_current_percent": -8}, "ground_state": {"method": "r²SCAN", "program": "dft", "energy_above_hull_meV_per_atom": 32, "magnetic_order": "ferromagnetic"}, "notes_on_the_results": {"notes": ["The plasma frequency is 3.79 eV in the ab plane and 3.00 along c, with a root mean square of 3.55.", "The resistivity times λ is 11.5 × 10⁻¹⁶ Ω m² in the ab plane and 17.3 along c, with a harmonic mean of 12.9.", "The mean plasma frequency is 2.41 eV for the majority spin and 2.60 eV for the minority spin, which add in squares. In these sums the two spins have 0.37 and 0.45 states per eV and atom, with root-mean-square velocities of 3.02 and 2.92 × 10⁵ m/s. With one relaxation time, the current's spin polarisation is 8%, in favour of the minority spin."]}, "run_times": {"this_property": ["r²SCAN single point with band energies, 14 runs (16 atoms, 1,152 k-points, spin-polarised): from 31 s (bands at 44 k-points) to 2.4 min (bands at 320 k-points) on 16 vCPUs, summing to 18 min.", "BoltzTraP2, band interpolation and Boltzmann transport, 5 runs (16 atoms): from 5 s (24 bands, 98 irreducible k-points) to 36 s (27 bands, 1,467 irreducible k-points) on 4 vCPUs (Intel Xeon), summing to 74 s.", "Together these used 5.0 vCPU-hours."]}}